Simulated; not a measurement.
{"formula": "Ag2CdSiS4", "space_group": "Pmn2_1", "property": "electric field gradients and quadrupole couplings", "method": {"name": "r²SCAN", "program": "dft", "known_error": "In our tests on 74 crystals, 83 quadrupole couplings of various elements lay typically 10% from the measured ones, and within 25% four times in five, though small ones can be far off."}, "notes": ["The gradients are for atoms at rest. Vzz is the tensor's principal value of largest size. A coupling is the size of eQVzz/h, for the isotope's tabulated quadrupole moment Q (Stone, IAEA, INDC(NDS)-0833, 2021). A site's number counts its element's sites in the structure's order.", "The remaining notes are on the crystal's structure and ground state.", "r²SCAN puts Cu's and Ag's filled d levels too high, so such a compound's gap is typically 0.6 to 1.1 eV too narrow, and can close."], "caution": "Some of these results are doubtful; see the notes after them.", "values": {"sites": {"Ag": {"Vzz_1e21_V_per_m2": 4.9, "asymmetry": 0.61}, "Cd": {"Vzz_1e21_V_per_m2": 2.82, "asymmetry": 0.38}, "Si": {"Vzz_1e21_V_per_m2": 0.23, "asymmetry": 0.5}, "S1": {"Vzz_1e21_V_per_m2": 9.83, "asymmetry": 0.81, "Vzz_axis": "towards a neighbouring Si", "isotope": "33S", "quadrupole_coupling_size_MHz": 16.5, "highest_NQR_line_MHz": 9.09}, "S2": {"Vzz_1e21_V_per_m2": 10.9, "asymmetry": 0.51, "Vzz_axis": "along c (towards a neighbouring Si)", "isotope": "33S", "quadrupole_coupling_size_MHz": 18.2, "highest_NQR_line_MHz": 9.49}, "S3": {"Vzz_1e21_V_per_m2": 8.63, "asymmetry": 0.42, "Vzz_axis": "towards a neighbouring Si", "isotope": "33S", "quadrupole_coupling_size_MHz": 14.5, "highest_NQR_line_MHz": 7.46}}}, "structure": {"cell": {"a": 7.648, "b": 7.045, "c": 6.606}, "sites": [["Ag", "4b", 0.2397, 0.173, 0], ["Cd", "2a", 0, 0.3633, 0.4814], ["Si", "2a", 0, 0.6766, 0.9834], ["S", "2a", 0, 0.3945, 0.8679], ["S", "2a", 0, 0.6815, 0.3057], ["S", "4b", 0.2263, 0.8279, 0.88]], "relaxed_in": "r²SCAN", "starting_structure": "a calculated one from the Materials Cloud three-dimensional crystals database, as copied in the data set Massive Atomic Diversity"}, "ground_state": {"method": "r²SCAN", "program": "dft", "energy_above_hull_meV_per_atom": 0, "magnetic_order": "none"}, "notes_on_the_results": {"notes": ["By Löwdin's projections, S1's p orbital along the axis of Vzz holds 1.41 electrons, and the two across it 1.75 each on average; S2's p orbital along the axis of Vzz holds 1.40 electrons, and the two across it 1.76 each on average; S3's p orbital along the axis of Vzz holds 1.41 electrons, and the two across it 1.74 each on average. These counts move charge from anions to cations, so they compare only between sites with like neighbours, and to about 0.03 electron. They can explain a change of tens of percent in a gradient, but no smaller one.", "Where the asymmetry is near 1, Vzz's sign and axis say little."]}, "run_times": {"this_property": ["r²SCAN single point with electric field gradients (16 atoms, 120 k-points): 30 s on 4 vCPUs (AMD EPYC).", "r²SCAN single point (16 atoms, 120 k-points): 56 s on 4 vCPUs (Intel Xeon).", "Together these used 5.7 vCPU-minutes."]}}